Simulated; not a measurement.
{"formula": "Th3Si2", "space_group": "P4/mbm", "property": "orbital make-up of the electronic states", "method": {"name": "r²SCAN, with Löwdin's projections of the states", "program": "our DFT code", "known_error": "In our tests on 61 crystals, our DFT code and VASP agreed within 0.05 eV on a centre and 1 point on a share nine times in ten, but another choice of orbitals often changes a share by 10 to 60% of itself, and typically moves a centre by 0.1 eV, or by 0.3 for an early metal's d and 0.7 for a metal's p."}, "notes": ["Our DFT code projects the states on free atoms' orbitals, made orthogonal by Löwdin's method, and our own script averages over energy, so counts and shares are approximate.", "A shell's centre is the mean energy of the middle 80% of its filled states, over all its element's atoms, and its marks are the means around their 10% and 90% points. Its count includes its share of the bonds, so a formally empty shell has one too.", "Energies are from the Fermi level, and states are counted down to −12 eV, or −17 for Th 6d and Si 3p. A shell may have gaps between its marks, so its centre is a mean and needn't be a level. Weight in a distant band can pull a mark far out, and the centre too.", "Densities of states are of both spins, and are converged to about 5%, except beside narrow peaks and in dips. Those at the Fermi level are averaged over about 0.1 eV, so beside a steep edge they take in its tail.", "The rest of the states lies in shells that aren't named, such as most elements' outer s, or in no orbital, as between the atoms. Most metals' empty p shells aren't projected on, so their neighbours' counts and shares take in part of that weight.", "The d shell of Th is wide enough to take in part of the neighbours' states, so its weight in the filled states and at the Fermi level can be too high.", "The f shell of Th is empty in the free atom, so its count is mixed in from other states, and its weight in the filled states and at the Fermi level depends much on the projection.", "These states are calculated without spin–orbit coupling, which would split Th 5f and Th 6d."], "values": {"filled_shells": {"Th 6d": {"electrons_per_atom": 2.9, "centre_eV": -1.69, "lower_mark_eV": -5.3, "upper_mark_eV": -0.3}, "Th 5f": {"electrons_per_atom": 0.4, "centre_eV": -1.26, "lower_mark_eV": -3.9, "upper_mark_eV": -0.2}, "Si 3p": {"electrons_per_atom": 2.7, "centre_eV": -2.34, "lower_mark_eV": -4.6, "upper_mark_eV": -0.9}}, "states_at_the_fermi_level_per_eV_per_atom": 0.81, "mean_states_per_eV_per_atom_in_ranges_from_the_fermi_level": {"−1.5 to 0 eV": 0.94, "−0.3 to 0 eV": 0.91, "0 to 0.3 eV": 0.62, "0 to 1.5 eV": 0.99}, "shares_at_the_fermi_level_percent": {"Th 6d": 68, "Th 5f": 18, "Si 3p": 7, "the rest": 8}, "states_at_the_fermi_level_per_eV_per_atom_of_its_element": {"Th 6d": 0.92, "Th 5f": 0.24, "Si 3p": 0.14}}, "structure": {"cell": {"a": 7.856, "c": 4.167}, "sites": [["Th", "2a", 0, 0, 0], ["Th", "4h", 0.1807, 0.6807, 0.5], ["Si", "4g", 0.3877, 0.8877, 0]], "relaxed_in": "r²SCAN", "starting_structure": "a calculated one from the Materials Project"}, "ground_state": {"method": "r²SCAN", "program": "our DFT code", "energy_above_hull_meV_per_atom": 0, "magnetic_order": "none"}, "notes_on_the_results": {"notes": ["Within 1.5 eV of the Fermi level the density of states, per eV and atom and averaged over about 0.1 eV, is highest (1.71) at +1.35 eV. Within 1.5 eV of the Fermi level it is lowest (0.56) at +0.45 eV."]}, "run_times": {"this_property": ["Our DFT code, r²SCAN single point with density of states (10 atoms, 225 k-points, 1,296-point k-mesh for the density of states): 19 s on 16 vCPUs (AMD EPYC)."]}}